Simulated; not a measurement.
{"formula": "Ti6MoAl5", "space_group": "Cmmm", "property": "Bader charges", "method": {"name": "r²SCAN, with Bader's analysis of the density", "program": "our DFT code", "known_error": "In our tests on over 100 crystals, our DFT code's and VASP's mean charges of an element differed by 0.01 e in the median, and by about 0.3 e at most, in perchlorates, where our DFT code's match a calculation with all the electrons."}, "notes": ["Sites are numbered by element in the order of the structure's list, and are given only where an element's atoms differ by 0.05 e or more.", "A Bader charge is not an oxidation state: in a salt it's usually smaller, and in an alloy it also counts how the atoms share the space.", "Our own script averages the atoms' charges, and gives any maximum of the density on a bond between two like atoms of a non-metal or metalloid to those atoms.", "Electrons between the atoms, as in an electride, count as an atom's unless the density has a maximum there."], "caution": "The crystal's structure or ground state is in some doubt; see the notes after the results.", "values": {"mean_charges_e": {"Ti": 0.89, "Mo": -1.34, "Al": -0.8}, "charges_of_unlike_sites_e": {"Ti1": 0.95, "Ti2": 0.86, "Al1": -0.69, "Al2": -0.79, "Al3": -0.86}, "mean_basin_volumes_Å3": {"Ti": 12.4, "Mo": 22.6, "Al": 18.9}}, "structure": {"cell": {"a": 4.522, "b": 13.554, "c": 6.247}, "sites": [["Ti", "4k", 0, 0, 0.2549], ["Ti", "8n", 0, 0.3331, 0.2436], ["Mo", "2b", 0.5, 0, 0], ["Al", "2c", 0.5, 0, 0.5], ["Al", "4i", 0, 0.1586, 0], ["Al", "4j", 0, 0.1689, 0.5]], "relaxed_in": "r²SCAN", "starting_structure": "a calculated one from the Alexandria database"}, "ground_state": {"method": "r²SCAN", "program": "our DFT code", "energy_above_hull_meV_per_atom": 66, "magnetic_order": "ferromagnetic", "kind_of_order_is_decided_in_this_method": false}, "notes_on_the_results": {"notes": ["The remaining notes are on the crystal's structure and ground state.", "The magnetic order is undecided, since the lowest states are too close to rank with confidence. DFT often gives a metal weak moments that the real one lacks, so this one's may not be real."]}, "run_times": {"this_property": ["Our DFT code, r²SCAN single point with Bader charges (12 atoms, 576 k-points, spin-polarised): 49 s on 16 vCPUs (AMD EPYC)."]}}